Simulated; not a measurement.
{"formula": "La2PdO4", "space_group": "I4/mmm", "property": "band gap", "method": {"name": "HSE06, without phonons or spin–orbit coupling, but for the values that name the coupling", "program": "dft", "known_error": "We have no test on such crystals, and in our tests on nine compounds of Pd, Pt or Ir without moments, none an oxide, fluoride or chloride, HSE06 missed the measured gap by 0.3 eV on average, either way."}, "notes": ["HSE06's band edges were sought on its k-mesh, at points where the ground state's bands lie at or near their edges, and where its own levels pointed to a narrower gap. So a place that symmetry doesn't fix is usually taken from those bands, and is only rough.", "The change that spin–orbit coupling makes to the gap is from HSE06 made self-consistent with it.", "Coordinates of k are in the reciprocal axes of the conventional cell.", "The remaining notes are on the crystal's structure and ground state.", "A real form can lie above another if it is made at high pressure or temperature. DFT can also misrank two forms, as r²SCAN puts rutile above anatase, and hcp Co above bcc."], "caution": "The crystal's structure or ground state is in some doubt; see the notes after the results.", "structure": {"cell": {"a": 4.064, "c": 12.59}, "sites": [["La", "4e", 0, 0, 0.3493], ["Pd", "2a", 0, 0, 0], ["O", "4c", 0, 0.5, 0], ["O", "4d", 0, 0.5, 0.25]], "relaxed_in": "r²SCAN", "starting_structure": "a measured one from the Crystallography Open Database"}, "values": {"band_gap_eV": 0.57, "gap_type": "indirect", "valence_top_at": "near k = (0.5, 0.25, 0.37)", "conduction_bottom_at": "zone-boundary point k = (0, 0, 1)", "least_direct_gap_eV": 1.33, "least_direct_gap_at": "Γ", "band_gap_with_spin_orbit_eV": 0.56, "valence_top_with_spin_orbit_at": "zone-boundary point k = (0.5, 0.5, 0)", "least_direct_gap_with_spin_orbit_eV": 1.32}, "ground_state": {"method": "r²SCAN", "program": "dft", "energy_above_hull_meV_per_atom": 43, "band_gap_eV": 0.0, "magnetic_order": "none"}, "notes_on_the_results": {"notes": ["The structure was relaxed as a metal's, since r²SCAN leaves it no gap.", "The remaining notes are on the crystal's structure and ground state.", "Another structure of this formula, one from Alexandria in space group Cmce, lies 18 meV per atom below the crystal."]}, "run_times": {"this_property": ["HSE06 single point with band energies (7 atoms, 147 k-points, bands at 3 k-points): 66 s on 16 vCPUs (Intel Xeon).", "HSE06 single point (7 atoms, 147 k-points): 23 s on 16 vCPUs (Intel Xeon).", "r²SCAN+SOC single point with band energies (7 atoms, 243 k-points, with a search for the band edges): 21 s on 16 vCPUs (AMD EPYC).", "HSE06+SOC single point with band energies (7 atoms, 147 k-points, bands at 3 k-points): 4.2 min on 16 vCPUs (AMD EPYC).", "Together these used 97 vCPU-minutes."]}}